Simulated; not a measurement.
{"material": "amorphous Al₅₈P₂₄Si₁₈ oxide", "family": "silicate glasses and oxynitrides", "design": {"base": "Al", "second": "Si", "second_percent": 18, "third": "P", "third_percent": 24, "fourth": null, "fourth_percent": 0, "nitrogen": 0}, "nominal_atomic_percent": {"Al": 20.49, "O": 64.66, "P": 8.48, "Si": 6.36}, "method": "One cell of this glass, which learned potentials quenched from the melt and DFT then relaxed. One cell's values scatter about the glass's. Springs kept the hot anions from pairing. So fast a quench leaves more disorder than a real glass has, and the composition may really crystallise or unmix. VASP then calculated the cells in r²SCAN+rVV10 at one k-point, without spin. A cell counts as relaxed if no force is over 0.15 eV/Å. A learned potential proposes how the ions follow a strain or a field, and directions in which it slides are pinned. That can leave one cell's modulus a fifth too high. The moduli are Voigt's averages, an upper bound. Neighbours are counted within 1.32 times the cation's usual distance to its three nearest anions, and their means are over the cations. The mean bond length averages each kind of bond's median. The formation energy is from the elements' crystals and molecules, whose runs had their own cutoff and k-meshes, with no correction. The electrons' responses are plain r²SCAN's. The spectrum is of independent electrons on a finer mesh, with the empty bands raised by HSE06's shift. Tauc's line is fitted where α is 30,000 to 200,000 per cm, and no gap is given where it ends well below the cells' lowest transitions. The index is at 633 nm, from ε∞ in a finite field, with that spectrum's dispersion.", "check_against_measurements": {"summary": "Against measurements on dense films and bulk glasses of oxides and oxynitrides, this method's mean error, and its root-mean-square error in a change, were: density 1% low and 5% (45 cases); Young's modulus 18% low and 21% (29 cases); index 1% high and 3% (34 cases); dielectric constant κ 3% low and 37% (76 cases); Tauc gap 13% low and 23% (31 cases, and 1 with no value). Over amorphous materials of all sorts, they were 1% high and 2% for 50 bond lengths, and 1% high and 13% for 53 coordination numbers. No formation energy or thermal conductivity was compared.", "properties": {"density": {"bar": "met", "least_change_taken_as_resolved": "12%"}, "Young's modulus": {"bar": "missed, with an error in a change of 21% (23% among films), against a bar of 11% and 64% for predicting no change", "least_change_taken_as_resolved": "26%"}, "refractive index": {"bar": "missed, with an error in a change of 4.1% among films, against a bar of 3.5% and 19% for predicting no change", "least_change_taken_as_resolved": "7%"}, "dielectric constant κ": {"bar": "missed, with an error in a change of 37% (45% among films), against a bar of 15% and 90% for predicting no change", "least_change_taken_as_resolved": "45%"}, "Tauc gap": {"bar": "missed, with an error in a change of 23%, against a bar of 9% and 39% for predicting no change", "least_change_taken_as_resolved": "26%"}, "mean bond length": {"bar": "missed, with an error in a change of 2.7% among films, against a bar of 2% and 22% for predicting no change", "least_change_taken_as_resolved": "4%"}, "mean coordination number": {"bar": "missed, with an error in a change of 13% (15% among films), against a bar of 10% and 69% for predicting no change", "least_change_taken_as_resolved": "17%"}}}, "atoms_in_the_cell": {"Al": 20, "O": 62, "P": 8, "Si": 6}, "density_g_per_cm3": 2.757, "youngs_modulus_gpa": 103.275, "mean_coordination": 4.324, "mean_bond_length_angstrom": 1.71, "formation_energy_ev_per_atom": -2.945, "bulk_modulus_gpa": 81.611, "shear_modulus_gpa": 40.057, "failures": [], "structure_from_the_learned_potential": {"cubic_cell_side_angstrom": 10.534, "positions_angstrom": {"Al": [[2.197, 6.305, 2.019], [1.732, 8.306, 4.697], [7.421, 10.06, 4.189], [10.218, 7.372, 8.044], [3.446, 1.728, 2.206], [0.831, 8.441, 0.209], [5.934, 4.653, 8.106], [0.902, 9.658, 7.375], [5.453, 1.831, 3.792], [6.43, 8.226, 2.126], [2.474, 5.808, 5.189], [8.298, 9.696, 8.727], [5.433, 5.245, 2.074], [0.641, 1.55, 2.183], [6.419, 1.547, 6.509], [3.964, 7.496, 0.396], [1.456, 1.038, 5.13], [8.028, 4.954, 3.821], [0.342, 5.485, 9.931], [3.134, 7.936, 7.558]], "O": [[6.045, 4.0, 1.023], [0.721, 3.182, 7.605], [5.576, 2.907, 5.338], [4.743, 1.823, 0.752], [4.447, 0.485, 3.011], [4.964, 7.725, 7.588], [6.548, 6.565, 1.985], [8.67, 0.855, 4.022], [2.7, 1.507, 6.254], [1.944, 4.788, 9.971], [6.265, 0.658, 4.925], [7.877, 9.45, 2.274], [6.148, 4.846, 3.862], [9.727, 4.339, 0.089], [8.339, 6.522, 4.42], [3.258, 6.914, 9.248], [10.488, 2.03, 5.179], [10.501, 5.511, 8.139], [2.895, 9.759, 7.575], [6.667, 3.053, 8.068], [2.512, 5.141, 7.464], [4.477, 4.497, 8.996], [1.381, 9.923, 9.964], [8.524, 9.853, 10.477], [6.656, 1.996, 2.426], [1.311, 7.944, 7.718], [1.135, 9.86, 5.576], [10.193, 8.767, 1.509], [3.896, 5.95, 1.487], [9.769, 0.634, 1.658], [8.193, 1.848, 6.26], [2.115, 1.338, 1.054], [2.234, 7.747, 0.974], [5.511, 7.861, 10.07], [9.786, 9.15, 8.063], [0.638, 5.559, 1.546], [0.624, 1.945, 9.803], [2.086, 6.587, 3.679], [8.539, 3.406, 4.426], [0.105, 3.195, 2.183], [10.512, 7.788, 4.578], [9.217, 7.071, 6.616], [2.998, 1.33, 8.958], [5.945, 5.088, 6.375], [4.698, 8.701, 1.652], [2.986, 9.06, 3.719], [7.181, 2.083, 0.014], [7.457, 0.63, 8.33], [8.306, 8.887, 5.137], [0.95, 4.98, 5.576], [6.651, 6.117, 8.693], [2.822, 7.395, 5.874], [5.903, 8.965, 3.697], [8.83, 4.936, 2.291], [0.245, 0.827, 7.649], [5.036, 0.928, 7.344], [9.127, 2.557, 8.723], [10.458, 7.207, 9.873], [1.842, 1.337, 3.423], [3.901, 4.821, 4.954], [4.259, 2.995, 3.062], [7.205, 8.448, 8.354]], "P": [[9.115, 9.826, 1.341], [9.132, 7.589, 5.192], [10.057, 4.457, 1.579], [6.043, 7.531, 8.653], [6.075, 2.472, 1.084], [5.33, 4.429, 5.165], [0.015, 2.098, 8.399], [8.978, 2.025, 4.96]], "Si": [[7.572, 2.084, 8.979], [0.961, 4.72, 7.129], [3.108, 5.282, 8.999], [3.476, 0.769, 7.46], [1.905, 0.906, 10.028], [4.387, 9.409, 3.13]]}}, "structure_relaxed_by_dft": {"cubic_cell_side_angstrom": 10.547, "positions_angstrom": {"Al": [[2.207, 6.308, 2.023], [1.736, 8.298, 4.71], [7.433, 10.071, 4.192], [10.238, 7.39, 8.062], [3.427, 1.721, 2.227], [0.836, 8.457, 0.21], [5.95, 4.663, 8.101], [0.893, 9.677, 7.381], [5.449, 1.817, 3.803], [6.445, 8.265, 2.11], [2.484, 5.801, 5.195], [8.301, 9.712, 8.739], [5.469, 5.294, 2.064], [0.639, 1.555, 2.176], [6.429, 1.553, 6.512], [3.966, 7.507, 0.39], [1.445, 1.027, 5.129], [8.043, 4.95, 3.821], [0.35, 5.497, 9.948], [3.135, 7.948, 7.569]], "O": [[6.047, 4.005, 1.054], [0.695, 3.188, 7.627], [5.602, 2.914, 5.33], [4.732, 1.837, 0.767], [4.44, 0.474, 3.016], [4.966, 7.731, 7.599], [6.589, 6.602, 1.985], [8.676, 0.856, 4.028], [2.684, 1.501, 6.258], [1.953, 4.795, 9.995], [6.274, 0.653, 4.933], [7.89, 9.478, 2.266], [6.162, 4.855, 3.854], [9.743, 4.354, 0.092], [8.371, 6.502, 4.447], [3.257, 6.923, 9.256], [10.492, 2.019, 5.192], [10.527, 5.526, 8.157], [2.901, 9.773, 7.586], [6.679, 3.062, 8.066], [2.515, 5.126, 7.48], [4.495, 4.511, 9.0], [1.383, 9.944, 9.991], [8.535, 9.887, 10.487], [6.649, 1.984, 2.43], [1.315, 7.967, 7.737], [1.131, 9.864, 5.583], [10.196, 8.788, 1.495], [3.917, 5.971, 1.494], [9.778, 0.64, 1.662], [8.202, 1.853, 6.263], [2.116, 1.353, 1.053], [2.236, 7.749, 0.974], [5.509, 7.857, 10.077], [9.795, 9.166, 8.084], [0.646, 5.56, 1.554], [0.626, 1.951, 9.814], [2.101, 6.583, 3.685], [8.554, 3.405, 4.433], [0.111, 3.198, 2.171], [10.531, 7.786, 4.576], [9.253, 7.096, 6.624], [2.997, 1.337, 8.962], [5.964, 5.086, 6.368], [4.703, 8.715, 1.645], [2.992, 9.05, 3.734], [7.155, 2.099, 0.01], [7.458, 0.633, 8.335], [8.327, 8.879, 5.111], [0.956, 4.978, 5.586], [6.663, 6.132, 8.689], [2.816, 7.388, 5.892], [5.919, 8.986, 3.688], [8.852, 4.933, 2.298], [0.235, 0.827, 7.671], [5.038, 0.95, 7.344], [9.13, 2.542, 8.747], [10.481, 7.219, 9.89], [1.831, 1.317, 3.422], [3.923, 4.828, 4.968], [4.24, 2.97, 3.105], [7.197, 8.471, 8.376]], "P": [[9.124, 9.852, 1.333], [9.155, 7.587, 5.194], [10.077, 4.463, 1.581], [6.047, 7.542, 8.659], [6.066, 2.477, 1.096], [5.348, 4.432, 5.157], [0.004, 2.098, 8.417], [8.986, 2.025, 4.966]], "Si": [[7.566, 2.086, 8.991], [0.96, 4.72, 7.143], [3.115, 5.285, 9.012], [3.476, 0.773, 7.465], [1.909, 0.915, 10.042], [4.389, 9.412, 3.136]]}}, "run_times": ["melt and quench on the learned potential PET-MAD-S 1.6 (with VASP's single points, to correct its pressure), 6 runs (96 to 102 atoms): 4,772 to 9,755 s each on 4 vCPUs (AMD EPYC, Intel Xeon).", "r²SCAN+rVV10 relaxation in VASP, 6 runs (96 to 102 atoms): 311 to 478 s each on 16 vCPUs (AMD EPYC, Intel Xeon).", "r²SCAN response to a field in VASP, 4 runs (99 to 102 atoms): 821 to 1,892 s each on 16 vCPUs (AMD EPYC).", "r²SCAN+rVV10 force constants in VASP, 4 runs (99 to 102 atoms): 552 to 767 s each on 16 vCPUs (AMD EPYC).", "r²SCAN+rVV10 elastic constants in VASP, 6 runs (96 to 102 atoms): 549 to 1,217 s each on 16 vCPUs (AMD EPYC, Intel Xeon).", "HSE06 levels in VASP, 4 runs (99 to 102 atoms): 102 to 192 s each on 16 vCPUs (AMD EPYC, Intel Xeon).", "r²SCAN optical spectrum in VASP, 4 runs (99 to 102 atoms): 486 to 675 s each on 16 vCPUs (AMD EPYC).", "r²SCAN response to a field in VASP (again, by damped steps, as the Born charges had missed their sum rule) (102 atoms): 2,333 s on 16 vCPUs (AMD EPYC)."]}